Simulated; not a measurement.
{"title": "Selective deposition: binding and first reactions of SiMe₂(nBu)(NMe₂) [butyl(dimethylamino)dimethylsilane] on amorphous Al₂O₃ with 7.2 OH per nm²", "notation": "A star marks what is bound to the surface. Me is methyl, nBu is butyl and NMe₂ is dimethylamido.", "series": [{"series": "Selective deposition: SiMe₂(nBu)(NMe₂) [butyl(dimethylamino)dimethylsilane] on each surface", "what_changes": "the surface"}, {"series": "Selective deposition: each inhibitor on amorphous Al₂O₃ with 7.2 OH per nm²", "what_changes": "the inhibitor"}], "method": {"slab": "The slab was cut from a glass that the learned potential PET-MAD-S 1.6 quenched from the melt, and that r²SCAN+rVV10 relaxed to zero stress. Its lower part is held, and carries three split water molecules. That potential placed the water, and annealed the slab, and r²SCAN+rVV10 then chose among several forms. The cell holds 2 copies of that patch, and the counts and areas in its description are for one. For this record DFT relaxed all but the 104 held atoms of the slab's 222 (Al₇₂H₂₈O₁₂₂), in a periodic cell of 14.95 by 14.84 Å at 92° (2.22 nm²) that is 35 Å high.", "dft": "Plane-wave PAW DFT, with a cutoff of 540 eV (around which the plane waves fade out), the Γ point alone, Gaussian smearing of 0.01 eV and a dipole correction. Each gas is one molecule in a box, at the same cutoff. Structures were converged on r²SCAN+rVV10's own forces, to 0.03 eV/Å unless a doubt says otherwise, by our optimiser, in which a learned potential only chooses the next point. Each energy is then a single point with a search for lower electronic states, magnetic ones included. The values in HSE06-D3(BJ), optB88-vdW, rev-vdW-DF2 and ωB97M-V are such single points on r²SCAN+rVV10's structures, and not those methods' own minima or saddles.", "search_for_poses": "Poses of the whole molecule were proposed by the learned potential PET-MAD-S 1.6.0 and another learned potential, from 240 starts and by brief heating. DFT relaxed 6 of the lowest. The bound state is the lowest that stayed whole, of those and of the reactions' own starts, and a lower one may exist.", "search_for_reactions": "The sorts of reaction were chosen by rule, from the molecule's groups and the face's sites. Each was searched with the potential PET-MAD (PET-MAD-S 1.6, learned from r²SCAN without spin), with D3(BJ) added, from many docked starts at a few sites of each kind and from the lowest poses, by climbing from half-made bonds and by driving them. A second search with a learned potential proposed further paths. DFT followed the likeliest paths of the likeliest sorts, going by their tops and by how firmly their products are held. A product is its own path's, and a lower one may lie at another site. A saddle has a negative curvature in DFT, and was followed down on both sides. No barrier was searched for between the gas, the bound state and a path's own start. A lower path, or another reaction altogether, may exist.", "warnings": "The optimiser's points go through the program's interface for dynamics, which can warn of a trajectory's energy whenever the search jumps to an unrelated structure. A real change of electronic state at a given structure shows against its single point, and is then listed as a doubt.", "states": "All of these are r²SCAN+rVV10's, unless a key names another method. An atom's number is its place in the cell, and a bonded neighbour is any atom within about 1.3 times the sum of the covalent radii, which at a saddle can be a mere contact. Energies count from the surface before the step, with any arriving gas far away. An imaginary wavenumber is from DFT's curvature along a direction that the optimiser's model gave, so its size is a lower limit. A slab's gap and edges are those of the whole thin slab at its k-points, surface states and underside included, so they aren't the material's own. Where a molecule has no bound empty level, its LUMO is a state of its box. The dipole is the whole cell's, and is positive where its positive end is on top. Lists of vibrations hold the other atoms still, and so can give a smaller imaginary one. Positions are those of the molecule and the atoms that hold it, with the vacuum along +z."}, "known_errors": ["This method's transition states missed our check against measurements: r²SCAN+rVV10 put 18 of 19, mostly of small molecules on silicon and metals, lower against the gas than experiments do, and was off by 0.38 eV on average (76% of their mean size, or 3.7 decades in a rate at 250 °C), and rev-vdW-DF2 by 0.30 eV (59%). A second check judged r²SCAN+rVV10's mean errors by pass marks that we fixed beforehand. Its measurements are mostly of small molecules, and its desorptions mostly of weakly bound ones, near 200 K. The 55 free-energy barriers to desorption from metals were 22% off, mostly too high, which passes, but is no better than guessing one value for all (rev-vdW-DF2 was 30% off, mostly too low, and misses). Without Au and Ag r²SCAN+rVV10's error is 32%, which would miss. The 31 on bare oxides and graphite were 18% off, which passes (rev-vdW-DF2 was 29% off, and misses). The 20 prefactors of desorption were 1.5 decades off, mostly too high, which only just passes, but is no better than guessing one value for all. The 16 free-energy barriers to a first reaction on metals were 26% off, mostly too low, which misses (rev-vdW-DF2 was 26% off, mostly too low, and misses). The 14 free-energy barriers to a layer's decomposition on metals were 51% off, mostly too high, which misses, and is no better than guessing one value for all (rev-vdW-DF2 was 50% off, and misses). The worst was four times too high, in a perfect layer that left its fragments no free site, and 3 more layers gave no value. The 10 chances that a precursor reacts at a collision were 4.2 decades off, too high in 8, which misses, and is no better than guessing one value for all (rev-vdW-DF2 was 4.0 decades off, too high in 8, and misses). About half of those references are our estimates from the dose that saturates a face, whereas the calculation is for its best site. The 12 chances that H₂ or CH₄ reacts at a collision with a metal were 1.6 decades off, too high in 12, which passes (rev-vdW-DF2 was 1.0 decades off, too high in 10, and passes). The 43 full layers' densities were 27% off, which misses. On metals the outcome was right for 42 of 43 molecules that react on heating, and 18 of 27 that leave whole, which misses. Another 5 of its slowest cases hadn't ended. No rate was checked for a precursor of Mo, Ru or Hf, on a native oxide, or for any precursor on a layer.", "In r²SCAN+rVV10, 39 bound states moved by 0.02 eV on average (1% of the binding), and by 0.2 eV at most. The tops of 34 fastest reactions moved by 0.11 eV (11% of the barrier): four were lower by 0.1 to 0.5 eV, and three were higher, the worst by 0.8 and 1.2 eV. Once a slower reaction's top fell by 0.5 eV, which made it the fastest. Both searches share their potentials and their rules for sites, so they can miss the same path.", "Outside the rates, energies are electronic ones, extrapolated to no smearing, with no zero-point, thermal or entropy terms and no spin–orbit coupling. They hold for this slab and coverage, and the slab's size wasn't varied for this case.", "The face is one ideal slab, without steps, defects or impurities other than any that its description names, and it carries one such molecule in each cell.", "These are calculated steps on ideal slabs, and no forecast of whether or where a film grows, even where the methods agree. A rule that we built on such steps called 22 of 50 published cases of selective deposition rightly (44%), where always saying “no selectivity” gets 25.", "The Al₂O₃ slab isn't in its lowest form. The values here count from the slab as it was prepared, unless they say otherwise."], "doubts": ["This is one patch of 1.1 nm² of one glass, whose sites differ from each other and from other patches'."], "binding": {"value": {"quantity": "adsorption energy, which is negative where it binds. With its sign turned it's the barrier to desorption, if none lies in the way of adsorption", "eV": {"r²SCAN+rVV10": -1.42, "HSE06-D3(BJ)": -1.47, "optB88-vdW": -1.59, "rev-vdW-DF2": -1.25, "ωB97M-V": -1.57}, "agreement": "The slab's 5 methods with dispersion agree on the sign, and span 0.34 eV, or 24% of r²SCAN+rVV10's value."}, "relaxed_poses_above_the_lowest_in_r²SCAN+rVV10_eV": "0.00, 0.12, 0.15, 0.19, 0.20, 0.21. These are the relaxations' own energies, before any search for a lower magnetic state.", "held_by": "1 bond between its N and the face's Al", "shortest_distances_Å": {"its N to the face's Al": 2.11}, "its_most_stretched_bond": "Si–N, by 6%", "states": {"the surface alone": {"bonded_neighbours_Å": {"Al177": "O179 1.82, O161 1.85, O141 1.85, O111 1.88, O155 1.93"}, "bader_charges_e": {"Al177": 2.59}, "gap_eV": {"r²SCAN+rVV10": 4.59, "HSE06-D3(BJ)": 5.68}, "band_edges_from_the_vacuum_eV": {"r²SCAN+rVV10": {"highest_filled": -6.72, "lowest_empty": -2.13}, "HSE06-D3(BJ)": {"highest_filled": -7.6, "lowest_empty": -1.92}}, "dipole_e_Å": -0.48}, "the free molecule": {"bonded_neighbours_Å": {"Si223": "N246 1.73, C228 1.87, C235 1.88, C224 1.88", "C245": "H248 1.09, H249 1.10, H250 1.10, N246 1.45", "N246": "C247 1.45, C245 1.45, Si223 1.73"}, "bader_charges_e": {"Si223": 3.01, "C245": 0.4, "N246": -1.51}, "homo_lumo_gap_eV": {"r²SCAN+rVV10": 4.76, "HSE06-D3(BJ)": 5.12}}, "the bound molecule": {"bonded_neighbours_Å": {"Al177": "O179 1.82, O141 1.87, O161 1.89, O155 1.99, O111 2.40, N246 2.11", "Si223": "N246 1.84, C224 1.85, C235 1.87, C228 1.87", "C245": "H250 1.09, H248 1.09, H249 1.09, N246 1.50", "N246": "C247 1.50, C245 1.50, Si223 1.84, Al177 2.11"}, "bader_charges_e": {"Al177": 2.59, "Si223": 2.97, "C245": 0.3, "N246": -1.54, "sum over the atoms from the gas": 0.03}, "gap_eV": {"r²SCAN+rVV10": 4.63, "HSE06-D3(BJ)": 5.72}, "dipole_e_Å": 0.08}}, "vibrations": {"method": "r²SCAN+rVV10, harmonic, with imaginary wavenumbers written as negative", "moving_atoms": "C8H21NSi", "zero_point_energy_less_the_reactants_eV": 0.14, "wavenumbers_per_cm": [3163, 3133, 3128, 3115, 3111, 3110, 3103, 3102, 3097, 3082, 3080, 3048, 3028, 3026, 3025, 3022, 3017, 3005, 2994, 2973, 2968, 1527, 1516, 1503, 1503, 1495, 1492, 1483, 1480, 1474, 1460, 1457, 1450, 1449, 1443, 1425, 1401, 1363, 1337, 1309, 1298, 1291, 1280, 1227, 1223, 1197, 1185, 1128, 1103, 1085, 1063, 1035, 1006, 1002, 911, 904, 879, 864, 824, 815, 781, 759, 746, 713, 698, 676, 615, 470, 420, 389, 357, 332, 323, 300, 287, 271, 266, 264, 253, 239, 193, 183, 170, 150, 128, 118, 103, 97, 88, 77, 73, 61, 52]}, "positions_Å": "O111 5.51 -2.90 13.49; O141 5.88 -3.71 15.95; O155 7.84 -2.20 14.93; O161 6.42 -0.15 14.97; Al177 6.00 -1.87 15.61; O179 4.20 -1.62 15.45; Si223 6.83 0.09 18.39; C224 8.64 0.36 18.07; H225 8.91 1.33 18.50; H226 9.24 -0.40 18.56; H227 8.89 0.38 17.02; C228 6.57 -0.01 20.24; H229 7.02 -0.89 20.71; H230 5.52 0.01 20.52; H231 7.05 0.86 20.69; C232 6.05 5.38 18.48; C233 5.56 4.08 17.84; C234 6.39 2.87 18.27; C235 5.80 1.53 17.80; H236 7.09 5.58 18.21; H237 5.99 5.31 19.57; H238 5.43 6.21 18.15; H239 5.62 4.16 16.75; H240 4.51 3.91 18.09; H241 6.49 2.88 19.36; H242 7.40 2.99 17.86; H243 4.80 1.43 18.24; H244 5.72 1.53 16.71; C245 5.05 -1.92 18.32; N246 6.34 -1.52 17.66; C247 7.39 -2.49 18.11; H248 4.29 -1.15 18.20; H249 5.21 -2.11 19.39; H250 4.67 -2.83 17.85; H251 8.26 -2.44 17.46; H252 6.99 -3.50 18.09; H253 7.70 -2.29 19.14"}, "reactions": [{"sort": "exchange of its NMe₂ with the face's O–H", "equation": "O–H* + SiMe₂(nBu)(NMe₂) → O–SiMe₂(nBu)* + HNMe₂", "reacting_bonds": {"where_the_path's_search_began": "at an OH bonded to two Al, with that group's own hydrogen", "bonds_to_form": ["H201–N246", "Si223–O199"], "bonds_to_break": ["O199–H201"], "bonds_free_to_break_or_stay": ["Si223–N246"]}, "outcome": "One saddle was found on the path.", "doubts": ["Some of these results are doubtful; see the notes after them."], "values": [{"quantity": "barrier, from the bound molecule to the highest saddle", "eV": {"r²SCAN+rVV10": 0.99, "HSE06-D3(BJ)": 1.01, "optB88-vdW": 1.01, "rev-vdW-DF2": 0.94, "ωB97M-V": 1.11}, "agreement": "The slab's 5 methods with dispersion span 0.17 eV, or 17% of r²SCAN+rVV10's value."}, {"quantity": "energy of the highest saddle, from the reactants apart", "eV": {"r²SCAN+rVV10": -0.43, "HSE06-D3(BJ)": -0.46, "optB88-vdW": -0.59, "rev-vdW-DF2": -0.31, "ωB97M-V": -0.46}, "agreement": "The slab's 5 methods with dispersion agree on the sign, and span 0.28 eV, or 65% of r²SCAN+rVV10's value."}, {"quantity": "reaction energy with all the products on the surface, from the reactants apart", "eV": {"r²SCAN+rVV10": -1.6, "HSE06-D3(BJ)": -1.71, "optB88-vdW": -1.78, "rev-vdW-DF2": -1.44, "ωB97M-V": -1.66}, "agreement": "The slab's 5 methods with dispersion agree on the sign, and span 0.34 eV, or 21% of r²SCAN+rVV10's value."}, {"quantity": "reaction energy with the by-product in the gas, from the reactants apart", "eV": {"r²SCAN+rVV10": -1.19, "HSE06-D3(BJ)": -1.29, "optB88-vdW": -1.29, "rev-vdW-DF2": -1.07, "ωB97M-V": -1.24}, "agreement": "The slab's 5 methods with dispersion agree on the sign, and span 0.22 eV, or 18% of r²SCAN+rVV10's value."}, {"quantity": "desorption energy of the by-product, which includes the surface's relaxation afterwards, with no barrier searched for", "eV": {"r²SCAN+rVV10": 0.41, "HSE06-D3(BJ)": 0.43, "optB88-vdW": 0.49, "rev-vdW-DF2": 0.37, "ωB97M-V": 0.42}, "agreement": "The slab's 5 methods with dispersion agree on the sign, and span 0.12 eV, or 29% of r²SCAN+rVV10's value."}], "states": [{"state": "the path's start", "is": "a minimum", "energy_eV": -1.21, "lengths_Å": {"H201–N246": 1.66, "Si223–O199": 3.94, "O199–H201": 1.02, "Si223–N246": 1.78}, "bonded_neighbours_Å": {"O199": "H201 1.02, Al168 1.81, Al149 1.85", "H201": "O199 1.02", "Si223": "N246 1.78, C228 1.86, C235 1.87, C224 1.87", "N246": "C247 1.47, C245 1.47, Si223 1.78"}, "bader_charges_e": {"O199": -1.56, "H201": 0.63, "Si223": 2.99, "N246": -1.46, "sum over the atoms from the gas": 0.07}, "gap_eV": {"r²SCAN+rVV10": 3.91, "HSE06-D3(BJ)": 4.79}, "dipole_e_Å": -0.24}, {"state": "the saddle", "is": "a saddle", "energy_eV": -0.44, "lengths_Å": {"H201–N246": 1.03, "Si223–O199": 1.84, "O199–H201": 2.31, "Si223–N246": 2.16}, "angles_deg": {"O199–H201–N246": 93, "Si223–N246–H201": 106, "H201–O199–Si223": 78, "N246–Si223–O199": 80}, "imaginary_wavenumber_per_cm": 55, "bonded_neighbours_Å": {"O199": "Al168 1.82, Al149 1.87, Si223 1.84", "H201": "N246 1.03", "Si223": "O199 1.84, C235 1.88, C228 1.91, C224 1.93, N246 2.16", "N246": "H201 1.03, C245 1.47, C247 1.48, Si223 2.16"}, "bader_charges_e": {"O199": -1.7, "H201": 0.47, "Si223": 2.98, "N246": -1.2}, "gap_eV": {"r²SCAN+rVV10": 3.83, "HSE06-D3(BJ)": 4.64}, "dipole_e_Å": -0.16}, {"state": "the path's end", "is": "a minimum", "energy_eV": -1.6, "lengths_Å": {"H201–N246": 1.02, "Si223–O199": 1.69, "O199–H201": 4.31, "Si223–N246": 5.29}, "bonded_neighbours_Å": {"O199": "Si223 1.69, Al168 1.84, Al149 1.90", "H201": "N246 1.02", "Si223": "O199 1.69, C224 1.86, C235 1.86, C228 1.86", "N246": "H201 1.02, C245 1.45, C247 1.45"}, "bader_charges_e": {"O199": -1.72, "H201": 0.38, "Si223": 3.03, "N246": -1.05}, "gap_eV": {"r²SCAN+rVV10": 2.87, "HSE06-D3(BJ)": 3.82}, "dipole_e_Å": -0.54}, {"state": "the surface after the step", "is": "a minimum", "lengths_Å": {"Si223–O199": 1.69}, "bonded_neighbours_Å": {"O199": "Si223 1.69, Al168 1.83, Al149 1.90", "Si223": "O199 1.69, C224 1.86, C228 1.86, C235 1.86"}, "bader_charges_e": {"O199": -1.72, "Si223": 3.03}, "gap_eV": {"r²SCAN+rVV10": 4.61, "HSE06-D3(BJ)": 5.61}, "band_edges_from_the_vacuum_eV": {"r²SCAN+rVV10": {"highest_filled": -6.66, "lowest_empty": -2.06}, "HSE06-D3(BJ)": {"highest_filled": -7.45, "lowest_empty": -1.84}}, "dipole_e_Å": -0.39}, {"state": "the leaving gas", "is": "a molecule of C₂H₇N", "lengths_Å": {"H201–N246": 1.01}, "bonded_neighbours_Å": {"H201": "N246 1.01", "N246": "H201 1.01, C247 1.45, C245 1.45"}, "bader_charges_e": {"H201": 0.34, "N246": -1.03}, "homo_lumo_gap_eV": {"r²SCAN+rVV10": 5.15, "HSE06-D3(BJ)": 5.61}}], "vibrations_at_its_top": {"method": "r²SCAN+rVV10, harmonic, with imaginary wavenumbers written as negative", "moving_atoms": "C8H23NO2Si", "zero_point_energy_less_the_reactants_eV": 0.17, "wavenumbers_per_cm": [3888, 3236, 3156, 3128, 3119, 3109, 3098, 3097, 3094, 3086, 3083, 3076, 3059, 3028, 3016, 3013, 3010, 3009, 3005, 3002, 2987, 2972, 2969, 1521, 1515, 1505, 1503, 1492, 1489, 1485, 1480, 1479, 1470, 1469, 1463, 1456, 1449, 1445, 1426, 1399, 1372, 1363, 1332, 1313, 1297, 1264, 1252, 1237, 1230, 1222, 1136, 1116, 1097, 1076, 1066, 1039, 1038, 1031, 916, 899, 889, 877, 830, 791, 755, 735, 734, 712, 689, 675, 640, 599, 596, 541, 478, 440, 405, 388, 369, 344, 304, 297, 288, 275, 264, 254, 251, 243, 224, 217, 204, 191, 172, 163, 152, 139, 129, 111, 95, 84, 67, 60, 53, 19, -54]}, "positions_Å": {"the saddle": "Al149 2.63 -0.88 15.93; Al168 1.59 1.61 15.79; O199 2.83 0.75 16.82; H201 1.96 -0.67 18.42; Si223 3.69 1.32 18.34; C224 3.77 2.03 20.13; H225 4.72 2.57 20.19; H226 3.00 2.79 20.31; H227 3.75 1.33 20.97; C228 3.84 3.06 17.57; H229 2.87 3.53 17.39; H230 4.37 2.98 16.61; H231 4.40 3.74 18.21; C232 7.43 -2.69 19.03; C233 7.11 -1.34 18.40; C234 5.67 -0.90 18.65; C235 5.36 0.49 18.09; H236 6.73 -3.45 18.70; H237 7.36 -2.62 20.12; H238 8.44 -3.03 18.78; H239 7.30 -1.39 17.32; H240 7.79 -0.57 18.77; H241 5.50 -0.91 19.74; H242 4.99 -1.65 18.22; H243 6.08 1.20 18.52; H244 5.55 0.49 17.01; C245 2.72 -1.06 20.21; N246 2.29 -0.08 19.19; C247 1.13 0.68 19.70; H248 3.37 -1.80 19.74; H249 1.85 -1.58 20.62; H250 3.25 -0.57 21.02; H251 0.90 1.51 19.02; H252 1.35 1.09 20.68; H253 0.25 0.03 19.78", "the surface after the step": "Al149 2.63 -0.88 15.89; Al168 1.55 1.63 15.68; O199 2.99 0.87 16.53; Si223 3.76 1.39 17.94; C224 2.63 1.02 19.37; H225 3.15 1.16 20.33; H226 1.77 1.70 19.38; H227 2.27 -0.01 19.31; C228 4.05 3.22 17.77; H229 3.14 3.76 17.47; H230 4.84 3.41 17.04; H231 4.38 3.65 18.72; C232 6.72 -3.00 19.19; C233 6.74 -1.59 18.60; C234 5.36 -0.94 18.58; C235 5.40 0.52 18.11; H236 6.02 -3.63 18.64; H237 6.40 -2.98 20.23; H238 7.71 -3.47 19.14; H239 7.17 -1.62 17.59; H240 7.43 -0.96 19.18; H241 4.93 -1.00 19.58; H242 4.70 -1.54 17.94; H243 5.99 1.11 18.81; H244 5.92 0.60 17.15"}, "notes_on_the_results": {"doubts": ["Another proposed path, which might be lower, came to nothing in DFT. The path has a hump, at which no saddle was found."]}}, {"sort": "scission of its Si–NMe₂ bond", "equation": "SiMe₂(nBu)(NMe₂) → SiMe₂(nBu)* + NMe₂*", "reacting_bonds": {"where_the_path's_search_began": "with the molecule's Si brought to an OH bonded to two Al, and its N to an Al atom bonded to five O, across the bond between those", "bonds_to_form": ["Si223–O141", "N246–Al177"], "bonds_to_break": ["Si223–N246"], "bonds_free_to_break_or_stay": ["O141–Al177"]}, "outcome": "One saddle was found on the path.", "values": [{"quantity": "barrier, from the bound molecule to the highest saddle", "eV": {"r²SCAN+rVV10": 1.56, "HSE06-D3(BJ)": 1.63, "optB88-vdW": 1.54, "rev-vdW-DF2": 1.51, "ωB97M-V": 1.6}, "agreement": "The slab's 5 methods with dispersion span 0.12 eV, or 8% of r²SCAN+rVV10's value."}, {"quantity": "energy of the highest saddle, from the reactants apart", "eV": {"r²SCAN+rVV10": 0.13, "HSE06-D3(BJ)": 0.16, "optB88-vdW": -0.06, "rev-vdW-DF2": 0.26, "ωB97M-V": 0.03}, "agreement": "The slab's 5 methods with dispersion disagree on the sign, and span 0.32 eV, or 246% of r²SCAN+rVV10's value."}, {"quantity": "reaction energy with all the products on the surface, from the reactants apart", "eV": {"r²SCAN+rVV10": 0.01, "HSE06-D3(BJ)": 0.0, "optB88-vdW": -0.22, "rev-vdW-DF2": 0.1, "ωB97M-V": -0.1}, "agreement": "The slab's 5 methods with dispersion disagree on the sign, and span 0.32 eV."}], "states": [{"state": "the saddle", "is": "a saddle", "energy_eV": 0.13, "lengths_Å": {"Si223–O141": 1.87, "N246–Al177": 1.86, "Si223–N246": 2.74, "O141–Al177": 2.13}, "angles_deg": {"N246–Si223–O141": 68, "Al177–O141–Si223": 104, "Si223–N246–Al177": 85, "O141–Al177–N246": 83}, "imaginary_wavenumber_per_cm": 104, "bonded_neighbours_Å": {"O141": "H203 1.02, Si223 1.87, Al175 2.04, Al177 2.13", "Al177": "O179 1.84, O161 1.85, O155 1.95, O141 2.13, N246 1.86", "Si223": "C228 1.87, C224 1.87, C235 1.88, O141 1.87", "N246": "C247 1.45, C245 1.45, Al177 1.86"}, "bader_charges_e": {"O141": -1.56, "Al177": 2.58, "Si223": 2.94, "N246": -1.39, "sum over the atoms from the gas": 0.03}, "gap_eV": {"r²SCAN+rVV10": 2.85, "HSE06-D3(BJ)": 3.7}, "dipole_e_Å": -0.24, "other_bonds_since_the_reactants": "O111–Al177 parted"}, {"state": "the path's end", "is": "a minimum", "energy_eV": 0.01, "lengths_Å": {"Si223–O141": 1.79, "N246–Al177": 1.82, "Si223–N246": 3.43, "O141–Al177": 2.31}, "bonded_neighbours_Å": {"O141": "H203 1.03, Si223 1.79, Al175 2.10, Al177 2.31", "Al177": "N246 1.82, O179 1.83, O161 1.83, O155 1.96, O141 2.31", "Si223": "O141 1.79, C228 1.85, C224 1.86, C235 1.87", "N246": "C245 1.44, C247 1.44, Al177 1.82"}, "bader_charges_e": {"O141": -1.56, "Al177": 2.58, "Si223": 2.99, "N246": -1.45, "sum over the atoms from the gas": 0.03}, "gap_eV": {"r²SCAN+rVV10": 2.38, "HSE06-D3(BJ)": 3.27}, "dipole_e_Å": -0.25, "other_bonds_since_the_reactants": "O111–Al177 parted"}]}], "rates": {"about": "Rates are by transition-state theory, from each named method's energies on r²SCAN+rVV10's structures, with a value for each temperature. The spread is the range of the methods' logarithms. rev-vdW-DF2 and optB88-vdW are close kin, so their agreement shows little. Gases are ideal, with their translation, rigid rotation, symmetry number and spin. Calculated vibrations are r²SCAN+rVV10's harmonic ones, of the whole molecule and of the surface's light atoms that it engages. A small imaginary one counts as real, and any under 50 cm⁻¹ is raised to that. Estimated vibrations come from a rule of ours, which turns a gas's rigid motions into soft vibrations and is fitted to calculated ones, so their prefactors are only typical ones. On 919 calculated states, most of them outside that fit, it misses the free energy's thermal part by 12% on average (about 13-fold in a rate at 280 °C), and by far more with bulky ligands, so it's shifted to match a like calculated state where there is one. Every site is taken to cover 0.2 nm², to match the calculated one, to ignore its neighbours and to trap each molecule that strikes it while it's empty. Desorption follows from that by detailed balance. “At once” marks a constant over kT/h, about 10¹³ s⁻¹, where this theory fails and no spread is given. A reaction's rate is how fast an unreacted site is converted for good, if that were its only reaction. A product can fall back until its by-product leaves, or until a further step uses it up, which is assumed to take a second. Only the time that a site spends unreacted is counted, so a rate can exceed that step's. The rate includes the wait for a molecule, so it can't exceed the collisions, and methods that all reach that limit may still differ on the barrier. Tunnelling, other conformers and a weakly bound molecule's free gliding are left out, so the spread isn't the whole error. These are single steps on an ideal face, and not rates of growth.", "celsius": [150, 250, 350, 450], "gas_pressure_Pa": 10, "log10_collisions_with_a_site_per_second": [4.3, 4.3, 4.2, 4.2], "the_whole_molecule": {"vibrations": "calculated", "entropy_of_adsorption_J_per_mol_K_at_250_C_and_1_bar": -247, "desorption": {"log10_prefactor_per_second_at_250_C": 21.0, "arrhenius_activation_energy_eV_at_250_C": {"r²SCAN+rVV10": 1.26, "rev-vdW-DF2": 1.09, "optB88-vdW": 1.43, "HSE06-D3(BJ)": 1.3, "ωB97M-V": 1.41}, "log10_rate_constant_per_second": {"r²SCAN+rVV10": [6.0, 8.9, 10.8, 12.2], "rev-vdW-DF2": [8.0, 10.5, 12.1, "at once"], "optB88-vdW": [3.9, 7.2, 9.4, 11.0], "HSE06-D3(BJ)": [5.4, 8.4, 10.4, 11.8], "ωB97M-V": [4.2, 7.4, 9.6, 11.1], "spread": [4.1, 3.3, 2.7, null]}}, "log10_share_of_sites_taken_if_it_did_not_react": {"r²SCAN+rVV10": [-1.7, -4.6, -6.6, -8.0], "rev-vdW-DF2": [-3.7, -6.2, -7.9, -9.1], "optB88-vdW": [-0.2, -2.9, -5.2, -6.8], "HSE06-D3(BJ)": [-1.1, -4.1, -6.2, -7.6], "ωB97M-V": [-0.2, -3.1, -5.3, -6.9], "spread": [3.5, 3.3, 2.7, 2.3]}}, "reactions": [{"equation": "O–H* + SiMe₂(nBu)(NMe₂) → O–SiMe₂(nBu)* + HNMe₂", "vibrations": "calculated", "over_its_transition_state_from_the_bound_molecule": {"log10_prefactor_per_second_at_250_C": 12.2, "arrhenius_activation_energy_eV_at_250_C": {"r²SCAN+rVV10": 0.99, "rev-vdW-DF2": 0.95, "optB88-vdW": 1.02, "HSE06-D3(BJ)": 1.02, "ωB97M-V": 1.12}, "log10_rate_constant_per_second": {"r²SCAN+rVV10": [0.3, 2.6, 4.1, 5.2], "rev-vdW-DF2": [0.9, 3.0, 4.5, 5.5], "optB88-vdW": [0.1, 2.4, 4.0, 5.1], "HSE06-D3(BJ)": [0.1, 2.4, 3.9, 5.1], "ωB97M-V": [-1.2, 1.4, 3.1, 4.4], "spread": [2.1, 1.6, 1.4, 1.1]}}, "log10_reverse_rate_constant_per_second": {"r²SCAN+rVV10": [-4.9, -2.2, -0.3, 1.0], "rev-vdW-DF2": [-4.4, -1.8, 0.0, 1.3], "optB88-vdW": [-5.2, -2.4, -0.5, 0.9], "HSE06-D3(BJ)": [-6.0, -3.0, -1.0, 0.4], "ωB97M-V": [-5.3, -2.5, -0.5, 0.8], "spread": [1.6, 1.2, 1.0, 0.9]}, "desorption_of_its_by_product": {"log10_prefactor_per_second_at_250_C": 15.5, "arrhenius_activation_energy_eV_at_250_C": {"r²SCAN+rVV10": 0.31, "rev-vdW-DF2": 0.26, "optB88-vdW": 0.38, "HSE06-D3(BJ)": 0.32, "ωB97M-V": 0.31}, "log10_rate_constant_per_second": {"r²SCAN+rVV10": [11.8, 12.5, 13.0, "at once"], "rev-vdW-DF2": [12.3, 13.0, "at once", "at once"], "optB88-vdW": [10.9, 11.8, 12.4, 12.8], "HSE06-D3(BJ)": [11.6, 12.4, 12.9, "at once"], "ωB97M-V": [11.8, 12.5, 13.0, "at once"], "spread": [1.4, 1.2, null, null]}}, "log10_chance_that_a_colliding_molecule_reacts_before_it_leaves": {"r²SCAN+rVV10": [-5.6, -6.3, -6.7, -6.9], "rev-vdW-DF2": [-7.1, -7.5, -7.7, -7.8], "optB88-vdW": [-3.8, -4.8, -5.4, -5.9], "HSE06-D3(BJ)": [-5.4, -6.0, -6.5, -6.8], "ωB97M-V": [-5.3, -6.0, -6.4, -6.7], "spread": [3.3, 2.7, 2.3, 1.9]}, "log10_rate_per_site_per_second_if_it_were_the_only_reaction": {"r²SCAN+rVV10": [-1.3, -2.0, -2.4, -2.7], "rev-vdW-DF2": [-2.8, -3.2, -3.4, -3.6], "optB88-vdW": [-0.1, -0.5, -1.2, -1.7], "HSE06-D3(BJ)": [-1.1, -1.8, -2.2, -2.6], "ωB97M-V": [-1.4, -1.7, -2.2, -2.5], "spread": [2.7, 2.7, 2.2, 1.9]}}, {"equation": "SiMe₂(nBu)(NMe₂) → SiMe₂(nBu)* + NMe₂*", "note": "By r²SCAN+rVV10 at 150 °C its product mostly falls back, so its rate rests on the assumed further step, and would be higher if that is quicker.", "vibrations": "calculated and estimated", "over_its_transition_state_from_the_bound_molecule": {"log10_prefactor_per_second_at_250_C": 12.2, "log10_rate_constant_per_second": {"r²SCAN+rVV10": [-6.5, -2.9, -0.5, 1.3], "rev-vdW-DF2": [-5.9, -2.4, -0.1, 1.6], "optB88-vdW": [-6.2, -2.7, -0.3, 1.4], "HSE06-D3(BJ)": [-7.4, -3.6, -1.1, 0.7], "ωB97M-V": [-7.0, -3.3, -0.8, 1.0], "spread": [1.5, 1.2, 1.0, 0.9]}}, "log10_rate_per_site_per_second_if_it_were_the_only_reaction": {"r²SCAN+rVV10": [-19.2, -18.9, -18.7, -18.6], "rev-vdW-DF2": [-20.3, -19.8, -19.5, -19.2], "optB88-vdW": [-16.9, -16.7, -16.8, -17.0], "HSE06-D3(BJ)": [-19.1, -18.8, -18.6, -18.5], "ωB97M-V": [-18.2, -17.8, -17.8, -17.8], "spread": [3.4, 3.1, 2.7, 2.2]}}]}, "run_times": ["placing of the adsorbate's starts, by geometry alone: 10 s on 4 vCPUs (Intel Xeon).", "relaxations with a learned potential, and not DFT, 2 runs (253 atoms): 2 to 70 s each on one shared H100.", "anneals by molecular dynamics, and relaxations with a learned potential, and not DFT, 3 runs (243 to 253 atoms): 27 to 59 s each on one shared H100.", "search for poses with the learned potential PET-MAD-S 1.6.0 and D3 (253 atoms): 4,432 s on 16 vCPUs (Intel Xeon).", "r²SCAN+rVV10 relaxation, with the learned potential PET-MAD choosing the steps, 13 runs (222 to 253 atoms): 76 to 397 s each on 16 vCPUs (AMD EPYC, Intel Xeon).", "r²SCAN+rVV10 single point, with a search for lower electronic states, 14 runs (222 to 253 atoms): 118 to 508 s each on 16 vCPUs (AMD EPYC, Intel Xeon).", "r²SCAN+rVV10 relaxation of a molecule in the DFT code, with the learned potential PET-MAD choosing the steps (31 atoms): 46 s on 16 vCPUs (AMD EPYC).", "r²SCAN+rVV10 single point of a molecule in the DFT code, with a search for lower electronic states (31 atoms): 41 s on 16 vCPUs (AMD EPYC).", "search for the step's paths with the learned potential PET-MAD and D3(BJ), 2 runs (253 atoms): 9,623 to 10,198 s each on 32 vCPUs (AMD EPYC).", "first guesses at the step's saddles with the learned potential PET-MAD and D3(BJ), 2 runs (253 atoms): 960 to 1,457 s each on 16 vCPUs (Intel Xeon).", "searches for saddles and their ends with a learned potential, and not DFT, 6 runs (253 atoms): 62 to 671 s each on one shared H100.", "turning groups about their bonds, with no energies, 2 runs: 4 to 5 s each on 4 vCPUs (AMD EPYC, Intel Xeon).", "checks of the proposed structures with the learned potential PET-MAD and D3(BJ), 2 runs (253 atoms): 438 to 478 s each on 8 vCPUs (Intel Xeon).", "r²SCAN+rVV10 search for saddles and their ends in the DFT code, with the learned potential PET-MAD choosing the steps, 2 runs (253 atoms): 1,126 to 7,994 s each on 32 vCPUs (AMD EPYC).", "r²SCAN+rVV10 relaxation of a molecule in the DFT code, with the learned potential PET-MAD choosing the steps (10 atoms): 34 s on 8 vCPUs (Intel Xeon).", "r²SCAN+rVV10 single point of a molecule in the DFT code, with a search for lower electronic states (10 atoms): 101 s on 8 vCPUs (Intel Xeon).", "rev-vdW-DF2 single point of a molecule in the DFT code, with a search for lower electronic states (31 atoms): 22 s on 16 vCPUs (AMD EPYC).", "optB88-vdW single point of a molecule in the DFT code, with a search for lower electronic states (31 atoms): 18 s on 16 vCPUs (AMD EPYC).", "HSE06-D3(BJ) single point of a molecule in the DFT code, with a search for lower electronic states (31 atoms): 12 s on one H100.", "ωB97M-V single point of a molecule in the DFT code, with a search for lower electronic states (31 atoms): 17 s on one H100.", "rev-vdW-DF2 single point of a molecule in the DFT code, with a search for lower electronic states (10 atoms): 47 s on 8 vCPUs (Intel Xeon).", "optB88-vdW single point of a molecule in the DFT code, with a search for lower electronic states (10 atoms): 53 s on 8 vCPUs (Intel Xeon).", "HSE06-D3(BJ) single point of a molecule in the DFT code, with a search for lower electronic states (10 atoms): 68 s on 8 vCPUs (Intel Xeon).", "ωB97M-V single point of a molecule in the DFT code, with a search for lower electronic states (10 atoms): 159 s on 8 vCPUs (Intel Xeon).", "rev-vdW-DF2 single point, with a search for lower electronic states, 2 runs (222 to 253 atoms): 118 to 127 s each on 16 vCPUs (AMD EPYC).", "optB88-vdW single point, with a search for lower electronic states, 2 runs (222 to 253 atoms): 133 to 343 s each on 16 vCPUs (AMD EPYC, Intel Xeon).", "HSE06-D3(BJ) single point, with a search for lower electronic states (222 atoms): 18 s on one H200.", "ωB97M-V single point, with a search for lower electronic states (222 atoms): 64 s on one H200.", "rev-vdW-DF2 single points on 4 structures in the DFT code, with a search for lower electronic states (253 atoms): 1,098 s on 16 vCPUs (Intel Xeon).", "optB88-vdW single points on 4 structures in the DFT code, with a search for lower electronic states (253 atoms): 1,705 s on 16 vCPUs (Intel Xeon).", "HSE06-D3(BJ) single points on 4 structures in the DFT code, with a search for lower electronic states (253 atoms): 2,988 s on 16 vCPUs (AMD EPYC).", "a run of the DFT code that needed more memory, 3 runs (243 to 253 atoms): 305 to 779 s each on 16 vCPUs (AMD EPYC, Intel Xeon).", "ωB97M-V single points on 4 structures in the DFT code, with a search for lower electronic states (253 atoms): 9,164 s on 32 vCPUs (Intel Xeon).", "rev-vdW-DF2 single points on 3 structures in the DFT code, with a search for lower electronic states (253 atoms): 1,471 s on 16 vCPUs (Intel Xeon).", "optB88-vdW single points on 3 structures in the DFT code, with a search for lower electronic states (253 atoms): 1,426 s on 16 vCPUs (Intel Xeon).", "HSE06-D3(BJ) single points on 3 structures in the DFT code, with a search for lower electronic states (253 atoms): 4,269 s on 16 vCPUs (Intel Xeon).", "ωB97M-V single points on 3 structures in the DFT code, with a search for lower electronic states (253 atoms): 7,407 s on 32 vCPUs (Intel Xeon).", "r²SCAN+rVV10 force constants by finite differences in the DFT code, 20 runs (31 to 253 atoms): 488 to 3,383 s each on 16 vCPUs (AMD EPYC, Intel Xeon).", "HSE06-D3(BJ) single point, with a search for lower electronic states (253 atoms): 1,300 s on 16 vCPUs (Intel Xeon).", "ωB97M-V single point, with a search for lower electronic states (253 atoms): 1,124 s on 32 vCPUs (AMD EPYC).", "r²SCAN+rVV10 force constants by finite differences in the DFT code (10 atoms): 1,029 s on 8 vCPUs (Intel Xeon)."]}